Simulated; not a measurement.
{"formula": "Ga4GeSb2Te", "space_group": "I-42m", "property": "point defect", "of": {"defect": "O on Sb's site"}, "method": {"name": "HSE06 supercell at one k-point, with the atoms held where r²SCAN+rVV10 left them after a search in PBEsol, and corrected for its size", "program": "VASP 6.6.1, with our DFT code for the band gap and the permittivities, our DFT code for the step to the valence-band top, and pydefect 0.10.1 for the correction", "known_error": "Twenty donors' levels were 0.13 eV from measured ones on average, but the eight deeper than 0.1 eV were 0.3 off and the worst 1.2. Any check of this hybrid's levels against measurement, here or in the notes, used r²SCAN's step from the supercell's highest filled level to the valence-band top. None was repeated with the hybrid's own step, which is used here. That step is calculated in our DFT code, and is taken to be the same in VASP."}, "notes": ["Charges from +1 to −3 were calculated, in a supercell of 48 atoms whose images lie 11.3 Å apart. There, at one mean-value k-point, away from Γ, VASP relaxed 22 defect structures with PBEsol, and then, with r²SCAN+rVV10, the best at each charge that the defect held. A relaxation stops, often at its first step in the second functional, once it is predicted to gain under 4 meV more in the first or 8 meV in the second, and that gain is counted. One that runs out of steps may have up to 50 meV left. The size correction (after Kumagai and Oba) uses a static permittivity of 16.1 to 16.5 by axis.", "Only the nearest neighbours are listed, so longer bonds may be left out.", "The remaining notes are on the crystal's structure and ground state.", "The ground state's two gaps alone don't show whether spin–orbit coupling has inverted the bands.", "Without spin–orbit coupling, a narrow gap in r²SCAN+rVV10 of a compound of Sb, Te, Hg or Tl can be too wide as well as too narrow.", "With spin–orbit coupling a gap in r²SCAN+rVV10 is usually too narrow, unless the bands are inverted, so it needn't be nearer the real one than the gap without."], "structure": {"cell": {"a": 6.022, "c": 12.047}, "sites": [["Ga", "8i", 0.228, 0.228, 0.1223], ["Ge", "2a", 0, 0, 0], ["Sb", "4d", 0, 0.5, 0.25], ["Te", "2b", 0, 0, 0.5]], "relaxed_in": "r²SCAN+rVV10", "starting_structure": "a calculated one, made by putting other elements into a structure from the Materials Project or the Crystallography Open Database and relaxing it with the learned potential PET-OMat"}, "values": {"host_band_gap_eV": 0.91, "stable_charges": [1, -1], "transition_levels": [{"charges": "+1/-1", "above_valence_band_eV": 0.44, "below_conduction_band_eV": 0.47}]}, "ground_state": {"method": "r²SCAN+rVV10", "program": "our DFT code", "energy_above_hull_meV_per_atom": 5, "magnetic_order": "none"}, "notes_on_the_results": {"notes": ["VASP then ran HSE06 on four of the defect's structures and on the perfect cell, with the atoms held. Those are the states that were stable in r²SCAN or might become so, and the hybrid hasn't tested any other charge. The valence-band top is the perfect cell's highest level, moved by HSE06's own step from its k-point to the true top, and the gap of 0.9 eV is HSE06's by our DFT code. These values leave out spin–orbit coupling, which narrows the ground state's gap by 0.19 eV. The step from the perfect cell's highest filled level to the valence-band top is 0.52 eV, by two HSE06 runs in our DFT code on r²SCAN+rVV10's structures: the perfect supercell at its one k-point, and the crystal's own cell on a k-mesh. Having only one k-point shifts that level, usually downwards through the exact exchange, and counting the step from it cancels that error.", "As the Fermi level rises through the gap, the defect's charge goes from +1 to −1. (+1/−1) lies 0.44 eV above the valence-band top and 0.47 eV below the conduction-band bottom. It takes more than one electron at once (negative U), and there the charge 0 lies 0.43 eV higher by a hydrogen-like estimate.", "Counting from the valence-band top, the study from r²SCAN+rVV10's energies, in the same gap, has (+1/−1) at 0.30 eV.", "At a charge of +1, it has 3 Ga at 2.01 Å, where Sb had 4 Ga at 2.63 Å (of which 1 Ga is now 3.72 Å away), and lies 0.6 Å off the site. At a charge of −1, it has 3 Ga at 1.96 to 2.04 Å, where Sb had 4 Ga at 2.63 Å (of which 1 Ga is now 3.23 Å away), and lies 0.8 Å off the site, and one Ga atom has moved 1.5 Å towards the defect's site."]}, "run_times": {"this_property": ["Our DFT code, r²SCAN single point, 2 runs (8 atoms): 8 s (75 k-points) and 9 s (200 k-points) on 4 vCPUs (Intel Xeon).", "Our DFT code, r²SCAN single point with band energies, 3 runs (8 atoms, 5×5×5 k-mesh): from 9 s (bands at 4 k-points) to 20 s (bands at 70 k-points) on 4 vCPUs (Intel Xeon), summing to 39 s.", "Our DFT code, HSE06 single point with band energies (8 atoms, 75 k-points, bands at 1 k-point): 53 s on 16 vCPUs (AMD EPYC).", "Our DFT code, r²SCAN DFPT Γ-point phonons, permittivity and Born charges with their ground state (8 atoms, 200 k-points, further k-points of its own for the field's response): 2.4 min on 16 vCPUs (Intel Xeon).", "pydefect, finite-size charge corrections, 25 runs: 2 to 3 s each on 4 vCPUs (AMD EPYC), summing to 55 s.", "Our DFT code, HSE06 single point of the perfect supercell for the step to the valence-band top (48 atoms, 1 k-point): 55 s on 16 vCPUs (Intel Xeon).", "Our DFT code, HSE06 single point with band edges for the step to the valence-band top (8 atoms, 100 k-points): 18 s on 16 vCPUs (Intel Xeon).", "Its runs, timed or not, include those on the perfect crystal, and the semilocal search for the defect's structures."]}}